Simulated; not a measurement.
{"series": "Zn on Al in InAlP₂", "what_changes": "the dopant's concentration, and with it the shape of its ordered array", "about": "These values are gathered from the members' own records, and the series may have further members that aren't given here. A pair of members is compared in the methods that have both. The methods disagree on it if two put it in opposite orders, each by more than any stated margin, and it's otherwise too close to tell if one is within that margin. Signs are counted likewise. A percentage is null where the mean size is within the margin. Agreement between methods doesn't show that they're right.", "quantities": [{"quantity": "free electrons for each dopant, with holes negative", "methods_and_checks": ["Plane-wave PAW calculations in VASP 6.6.1 (our patched build) of ordered supercells with the undoped lattice, on r²SCAN's structures (with rVV10 in a layered host), with no spin–orbit coupling. Our own script unfolds their bands onto the host's."], "members": [{"member": "3.12% of the Al sites (3.4×10²⁰ cm⁻³)", "note": "In TASK the conduction edge is another state than in the other methods.", "r²SCAN": -1.0, "TASK": -1.0, "LAK": -1.0}, {"member": "6.25% of the Al sites (6.8×10²⁰ cm⁻³)", "note": "In TASK the conduction edge is another state than in the other methods.", "HSE06": -1.0, "r²SCAN": -1.0, "TASK": -1.0, "LAK": -1.0}, {"member": "12.5% of the Al sites (1.4×10²¹ cm⁻³)", "note": "In TASK the conduction edge is another state than in the other methods.", "HSE06": -1.0, "r²SCAN": -1.0, "TASK": -1.0, "LAK": -1.0}], "agreement": {"margin": 0.15, "all methods": {"on_each_member's_sign": {"agree": 3, "disagree": 0}, "on_each_pair's_order": {"agree": 0, "disagree": 0, "too_close_to_tell": 3}}, "TASK against r²SCAN": {"on_each_member's_sign": {"agree": 3, "disagree": 0}, "on_each_pair's_order": {"agree": 0, "disagree": 0, "too_close_to_tell": 3}, "mean_difference": 0.0, "mean_absolute_difference_as_percent_of_the_mean_size": 0.0, "mean_absolute_difference_in_changes_between_members_as_percent_of_their_mean_size": null}, "LAK against r²SCAN": {"on_each_member's_sign": {"agree": 3, "disagree": 0}, "on_each_pair's_order": {"agree": 0, "disagree": 0, "too_close_to_tell": 3}, "mean_difference": 0.0, "mean_absolute_difference_as_percent_of_the_mean_size": 0.0, "mean_absolute_difference_in_changes_between_members_as_percent_of_their_mean_size": null}, "HSE06 against r²SCAN": {"on_each_member's_sign": {"agree": 2, "disagree": 0}, "on_each_pair's_order": {"agree": 0, "disagree": 0, "too_close_to_tell": 1}, "mean_difference": 0.0, "mean_absolute_difference_as_percent_of_the_mean_size": 0.0, "mean_absolute_difference_in_changes_between_members_as_percent_of_their_mean_size": null}}}, {"quantity": "the change in the gap between the host's band edges, at the undoped lattice, in eV", "methods_and_checks": ["Plane-wave PAW calculations in VASP 6.6.1 (our patched build) of ordered supercells with the undoped lattice, on r²SCAN's structures (with rVV10 in a layered host), with no spin–orbit coupling. Our own script unfolds their bands onto the host's. None of these functionals has the carriers' dynamical screening, which narrows a real doped crystal's gap, and only the hybrid has part of their exchange. The gap's narrowing by carriers missed our check: for Si in β-Ga₂O₃ and Zn in GaAs, HSE06 gave only about 12% of that inferred from measurements, and the meta-GGAs about 5%. For 11 isovalent dopants in tetrahedral hosts and In₂O₃, HSE06's change of gap, with the lattice free, always had the measured sign, and a median error of 0.02 eV, or 18% (15 to 34% in the meta-GGAs). It missed our check on the differences between one host's dopants. The array's shape matters. For 147 dopants in two shapes of cell, scaled to one concentration, r²SCAN's change of gap differed by a median of 0.012 eV (28% of it), and for one in ten by over 0.04 eV, or more than its own size. The edges are the host's own, at Γ and at M, and each is the mean of any states that the dopant splits, at one k-point of the cell. Its own states, a split-off one or another valley may lie further into the gap."], "members": [{"member": "3.12% of the Al sites (3.4×10²⁰ cm⁻³)", "note": "In TASK the conduction edge is another state than in the other methods.", "r²SCAN": -0.024, "TASK": -0.031, "LAK": -0.028}, {"member": "6.25% of the Al sites (6.8×10²⁰ cm⁻³)", "note": "In TASK the conduction edge is another state than in the other methods.", "HSE06": -0.047, "r²SCAN": -0.015, "TASK": -0.027, "LAK": -0.02}, {"member": "12.5% of the Al sites (1.4×10²¹ cm⁻³)", "note": "In TASK the conduction edge is another state than in the other methods.", "HSE06": -0.03, "r²SCAN": -0.007, "TASK": -0.023, "LAK": -0.014}], "agreement": {"margin": 0.01, "all methods": {"on_each_member's_sign": {"agree": 2, "disagree": 0, "too_close_to_tell": 1}, "on_each_pair's_order": {"agree": 0, "disagree": 0, "too_close_to_tell": 3}}, "TASK against r²SCAN": {"on_each_member's_sign": {"agree": 2, "disagree": 0, "too_close_to_tell": 1}, "on_each_pair's_order": {"agree": 0, "disagree": 0, "too_close_to_tell": 3}, "mean_difference": -0.0117, "mean_absolute_difference_as_percent_of_the_mean_size": 76.1, "mean_absolute_difference_in_changes_between_members_as_percent_of_their_mean_size": 52.9}, "LAK against r²SCAN": {"on_each_member's_sign": {"agree": 2, "disagree": 0, "too_close_to_tell": 1}, "on_each_pair's_order": {"agree": 1, "disagree": 0, "too_close_to_tell": 2}, "mean_difference": -0.00533, "mean_absolute_difference_as_percent_of_the_mean_size": 34.8, "mean_absolute_difference_in_changes_between_members_as_percent_of_their_mean_size": 17.6}, "HSE06 against r²SCAN": {"on_each_member's_sign": {"agree": 1, "disagree": 0, "too_close_to_tell": 1}, "on_each_pair's_order": {"agree": 0, "disagree": 0, "too_close_to_tell": 1}, "mean_difference": -0.0275, "mean_absolute_difference_as_percent_of_the_mean_size": 250.0, "mean_absolute_difference_in_changes_between_members_as_percent_of_their_mean_size": null}}}, {"quantity": "the change in the gap once the lattice is free, in eV", "methods_and_checks": ["Plane-wave PAW calculations in VASP 6.6.1 (our patched build) of ordered supercells with the undoped lattice, on r²SCAN's structures (with rVV10 in a layered host), with no spin–orbit coupling. Our own script unfolds their bands onto the host's. None of these functionals has the carriers' dynamical screening, which narrows a real doped crystal's gap, and only the hybrid has part of their exchange. The gap's narrowing by carriers missed our check: for Si in β-Ga₂O₃ and Zn in GaAs, HSE06 gave only about 12% of that inferred from measurements, and the meta-GGAs about 5%. For 11 isovalent dopants in tetrahedral hosts and In₂O₃, HSE06's change of gap, with the lattice free, always had the measured sign, and a median error of 0.02 eV, or 18% (15 to 34% in the meta-GGAs). It missed our check on the differences between one host's dopants. The array's shape matters. For 147 dopants in two shapes of cell, scaled to one concentration, r²SCAN's change of gap differed by a median of 0.012 eV (28% of it), and for one in ten by over 0.04 eV, or more than its own size. The edges are the host's own, at Γ and at M, and each is the mean of any states that the dopant splits, at one k-point of the cell. Its own states, a split-off one or another valley may lie further into the gap. To that is added the undoped host's change of gap, in r²SCAN, under the strain that would free the doped cell."], "members": [{"member": "3.12% of the Al sites (3.4×10²⁰ cm⁻³)", "note": "In TASK the conduction edge is another state than in the other methods.", "r²SCAN": -0.03, "LAK": -0.034}, {"member": "6.25% of the Al sites (6.8×10²⁰ cm⁻³)", "note": "In TASK the conduction edge is another state than in the other methods.", "HSE06": -0.055, "r²SCAN": -0.023, "LAK": -0.028}, {"member": "12.5% of the Al sites (1.4×10²¹ cm⁻³)", "note": "In TASK the conduction edge is another state than in the other methods.", "HSE06": -0.036, "r²SCAN": -0.012, "LAK": -0.02}], "agreement": {"margin": 0.01, "all methods": {"on_each_member's_sign": {"agree": 3, "disagree": 0}, "on_each_pair's_order": {"agree": 1, "disagree": 0, "too_close_to_tell": 2}}, "LAK against r²SCAN": {"on_each_member's_sign": {"agree": 3, "disagree": 0}, "on_each_pair's_order": {"agree": 1, "disagree": 0, "too_close_to_tell": 2}, "mean_difference": -0.00567, "mean_absolute_difference_as_percent_of_the_mean_size": 26.2, "mean_absolute_difference_in_changes_between_members_as_percent_of_their_mean_size": 22.2}, "HSE06 against r²SCAN": {"on_each_member's_sign": {"agree": 2, "disagree": 0}, "on_each_pair's_order": {"agree": 1, "disagree": 0}, "mean_difference": -0.028, "mean_absolute_difference_as_percent_of_the_mean_size": 160.0, "mean_absolute_difference_in_changes_between_members_as_percent_of_their_mean_size": 72.7}}}, {"quantity": "the Fermi level's depth into the valence band, in eV", "methods_and_checks": ["Plane-wave PAW calculations in VASP 6.6.1 (our patched build) of ordered supercells with the undoped lattice, on r²SCAN's structures (with rVV10 in a layered host), with no spin–orbit coupling. Our own script unfolds their bands onto the host's. The rise of the absorption edge, or of the Fermi level over the valence edge, missed our check: for 10 donors in oxides and GaN, HSE06's was always above the measured one, by a median of 0.24 eV, or 82%, and the meta-GGAs' by 0.23 to 0.29 eV. It had the right order in 39 of the 41 pairs of one lab's samples that differ by over 0.05 eV. Between two shapes of cell, for 120 donors and acceptors in r²SCAN, the dopant's effect on the Fermi level differed by a median of 0.006 eV (2% of its depth), and for one in ten by over 0.04 eV (9%). Its effect on the mass differed by under 4% of the mass for nine in ten."], "members": [{"member": "3.12% of the Al sites (3.4×10²⁰ cm⁻³)", "note": "In TASK the conduction edge is another state than in the other methods.", "r²SCAN": 0.142, "TASK": 0.144, "LAK": 0.131}, {"member": "6.25% of the Al sites (6.8×10²⁰ cm⁻³)", "note": "In TASK the conduction edge is another state than in the other methods.", "HSE06": 0.215, "r²SCAN": 0.193, "TASK": 0.196, "LAK": 0.177}, {"member": "12.5% of the Al sites (1.4×10²¹ cm⁻³)", "note": "In TASK the conduction edge is another state than in the other methods.", "HSE06": 0.271, "r²SCAN": 0.258, "TASK": 0.261, "LAK": 0.238}], "agreement": {"margin": 0.03, "all methods": {"on_each_member's_sign": {"agree": 3, "disagree": 0}, "on_each_pair's_order": {"agree": 3, "disagree": 0}}, "TASK against r²SCAN": {"on_each_member's_sign": {"agree": 3, "disagree": 0}, "on_each_pair's_order": {"agree": 3, "disagree": 0}, "mean_difference": 0.00267, "mean_absolute_difference_as_percent_of_the_mean_size": 1.3, "mean_absolute_difference_in_changes_between_members_as_percent_of_their_mean_size": 0.9}, "LAK against r²SCAN": {"on_each_member's_sign": {"agree": 3, "disagree": 0}, "on_each_pair's_order": {"agree": 3, "disagree": 0}, "mean_difference": -0.0157, "mean_absolute_difference_as_percent_of_the_mean_size": 7.9, "mean_absolute_difference_in_changes_between_members_as_percent_of_their_mean_size": 7.8}, "HSE06 against r²SCAN": {"on_each_member's_sign": {"agree": 2, "disagree": 0}, "on_each_pair's_order": {"agree": 1, "disagree": 0}, "mean_difference": 0.0175, "mean_absolute_difference_as_percent_of_the_mean_size": 7.8, "mean_absolute_difference_in_changes_between_members_as_percent_of_their_mean_size": 13.8}}}, {"quantity": "the holes' optical mass, in free electron masses", "methods_and_checks": ["Plane-wave PAW calculations in VASP 6.6.1 (our patched build) of ordered supercells with the undoped lattice, on r²SCAN's structures (with rVV10 in a layered host), with no spin–orbit coupling. Our own script unfolds their bands onto the host's. The masses missed our check against measured plasma energies: for 10 pairs of host and dopant, HSE06's median error was 32%, and the meta-GGAs' 19 to 34%. In HSE06, Mo in In₂O₃ got no mass, and counts as a miss. P in Ge was within 1%, Sn in In₂O₃ about 10% too light, C in GaAs 45% too heavy, and Nb in SrTiO₃ 65% too light. Two labs' masses for Al in ZnO themselves differ by a factor of 1.8. Between two shapes of cell, for 120 donors and acceptors in r²SCAN, the dopant's effect on the Fermi level differed by a median of 0.006 eV (2% of its depth), and for one in ten by over 0.04 eV (9%). Its effect on the mass differed by under 4% of the mass for nine in ten."], "members": [{"member": "3.12% of the Al sites (3.4×10²⁰ cm⁻³)", "note": "In TASK the conduction edge is another state than in the other methods.", "r²SCAN": 0.59, "TASK": 0.583, "LAK": 0.64}, {"member": "6.25% of the Al sites (6.8×10²⁰ cm⁻³)", "note": "In TASK the conduction edge is another state than in the other methods.", "HSE06": 0.628, "r²SCAN": 0.677, "TASK": 0.664, "LAK": 0.725}, {"member": "12.5% of the Al sites (1.4×10²¹ cm⁻³)", "note": "In TASK the conduction edge is another state than in the other methods.", "HSE06": 0.638, "r²SCAN": 0.669, "TASK": 0.653, "LAK": 0.71}], "agreement": {"margin": 0.05, "all methods": {"on_each_member's_sign": {"agree": 3, "disagree": 0}, "on_each_pair's_order": {"agree": 2, "disagree": 0, "too_close_to_tell": 1}}, "TASK against r²SCAN": {"on_each_member's_sign": {"agree": 3, "disagree": 0}, "on_each_pair's_order": {"agree": 2, "disagree": 0, "too_close_to_tell": 1}, "mean_difference": -0.012, "mean_absolute_difference_as_percent_of_the_mean_size": 1.9, "mean_absolute_difference_in_changes_between_members_as_percent_of_their_mean_size": 10.3}, "LAK against r²SCAN": {"on_each_member's_sign": {"agree": 3, "disagree": 0}, "on_each_pair's_order": {"agree": 2, "disagree": 0, "too_close_to_tell": 1}, "mean_difference": 0.0463, "mean_absolute_difference_as_percent_of_the_mean_size": 7.2, "mean_absolute_difference_in_changes_between_members_as_percent_of_their_mean_size": 10.3}, "HSE06 against r²SCAN": {"on_each_member's_sign": {"agree": 2, "disagree": 0}, "on_each_pair's_order": {"agree": 0, "disagree": 0, "too_close_to_tell": 1}, "mean_difference": -0.04, "mean_absolute_difference_as_percent_of_the_mean_size": 5.9, "mean_absolute_difference_in_changes_between_members_as_percent_of_their_mean_size": null}}}, {"quantity": "the holes' optical mass over that of the undoped host's rigid bands with as many, less one, in %", "methods_and_checks": ["Plane-wave PAW calculations in VASP 6.6.1 (our patched build) of ordered supercells with the undoped lattice, on r²SCAN's structures (with rVV10 in a layered host), with no spin–orbit coupling. Our own script unfolds their bands onto the host's. Between two shapes of cell, for 120 donors and acceptors in r²SCAN, the dopant's effect on the Fermi level differed by a median of 0.006 eV (2% of its depth), and for one in ten by over 0.04 eV (9%). Its effect on the mass differed by under 4% of the mass for nine in ten."], "members": [{"member": "3.12% of the Al sites (3.4×10²⁰ cm⁻³)", "note": "In TASK the conduction edge is another state than in the other methods.", "r²SCAN": 1.0, "TASK": 1.0, "LAK": 2.0}, {"member": "6.25% of the Al sites (6.8×10²⁰ cm⁻³)", "note": "In TASK the conduction edge is another state than in the other methods.", "HSE06": -1.0, "r²SCAN": 3.0, "TASK": 4.0, "LAK": 4.0}, {"member": "12.5% of the Al sites (1.4×10²¹ cm⁻³)", "note": "In TASK the conduction edge is another state than in the other methods.", "HSE06": -4.0, "r²SCAN": -3.0, "TASK": -3.0, "LAK": -2.0}], "agreement": {"margin": 8.0, "all methods": {"on_each_member's_sign": {"agree": 0, "disagree": 0, "too_close_to_tell": 3}, "on_each_pair's_order": {"agree": 0, "disagree": 0, "too_close_to_tell": 3}}, "TASK against r²SCAN": {"on_each_member's_sign": {"agree": 0, "disagree": 0, "too_close_to_tell": 3}, "on_each_pair's_order": {"agree": 0, "disagree": 0, "too_close_to_tell": 3}, "mean_difference": 0.333, "mean_absolute_difference_as_percent_of_the_mean_size": null, "mean_absolute_difference_in_changes_between_members_as_percent_of_their_mean_size": null}, "LAK against r²SCAN": {"on_each_member's_sign": {"agree": 0, "disagree": 0, "too_close_to_tell": 3}, "on_each_pair's_order": {"agree": 0, "disagree": 0, "too_close_to_tell": 3}, "mean_difference": 1.0, "mean_absolute_difference_as_percent_of_the_mean_size": null, "mean_absolute_difference_in_changes_between_members_as_percent_of_their_mean_size": null}, "HSE06 against r²SCAN": {"on_each_member's_sign": {"agree": 0, "disagree": 0, "too_close_to_tell": 2}, "on_each_pair's_order": {"agree": 0, "disagree": 0, "too_close_to_tell": 1}, "mean_difference": -2.5, "mean_absolute_difference_as_percent_of_the_mean_size": null, "mean_absolute_difference_in_changes_between_members_as_percent_of_their_mean_size": null}}}, {"quantity": "the lattice's mean linear strain over the dopants' density, in Å³", "methods_and_checks": ["r²SCAN in VASP 6.6.1 (our patched build): the stress of an ordered supercell, relaxed at the undoped lattice, over the host's stiffness. Against measured lattices, for 17 dopants in Si, Ge, diamond, GaAs, GaSb and two oxides, the median error in the strain over the dopants' density was 0.25 Å³, or 9%, with every sign right, which passed our check. In those oxides, Nb's in SrTiO₃ was 1% too large, and Sn's in In₂O₃ 37% too small. It has no layered host."], "members": [{"member": "3.12% of the Al sites (3.4×10²⁰ cm⁻³)", "note": "In TASK the conduction edge is another state than in the other methods.", "r²SCAN": -0.14}, {"member": "6.25% of the Al sites (6.8×10²⁰ cm⁻³)", "note": "In TASK the conduction edge is another state than in the other methods.", "r²SCAN": -0.18}, {"member": "12.5% of the Al sites (1.4×10²¹ cm⁻³)", "note": "In TASK the conduction edge is another state than in the other methods.", "r²SCAN": -0.21}]}]}